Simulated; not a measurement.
{"formula": "Y2PdPt", "space_group": "P4/mmm", "property": "orbital make-up of the electronic states", "method": {"name": "r²SCAN, with Löwdin's projections of the states", "program": "our DFT code", "known_error": "In our tests on 61 crystals, our DFT code and VASP agreed within 0.05 eV on a centre and 1 point on a share nine times in ten, but another choice of orbitals often changes a share by 10 to 60% of itself, and typically moves a centre by 0.1 eV, or by 0.3 for an early metal's d and 0.7 for a metal's p."}, "notes": ["Our DFT code projects the states on free atoms' orbitals, made orthogonal by Löwdin's method, and our own script averages over energy, so counts and shares are approximate.", "A shell's centre is the mean energy of the middle 80% of its filled states, over all its element's atoms, and its marks are the means around their 10% and 90% points. Its count includes its share of the bonds, so a formally empty shell has one too.", "Energies are from the Fermi level, and states are counted down to −12 eV, or −17 for Y 4d. A shell may have gaps between its marks, so its centre is a mean and needn't be a level. Weight in a distant band can pull a mark far out, and the centre too.", "Densities of states are of both spins, and are converged to about 5%, except beside narrow peaks and in dips. Those at the Fermi level are averaged over about 0.1 eV, so beside a steep edge they take in its tail.", "The rest of the states lies in shells that aren't named, such as most elements' outer s, or in no orbital, as between the atoms. Most metals' empty p shells aren't projected on, so their neighbours' counts and shares take in part of that weight.", "The d shell of Y is wide enough to take in part of the neighbours' states, so its weight in the filled states and at the Fermi level can be too high.", "These states are calculated without spin–orbit coupling, which would split Pt 5d."], "caution": "The crystal's structure or ground state is in some doubt; see the notes after the results.", "structure": {"cell": {"a": 4.926, "c": 3.499}, "sites": [["Y", "2e", 0, 0.5, 0.5], ["Pd", "1a", 0, 0, 0], ["Pt", "1c", 0.5, 0.5, 0]], "relaxed_in": "r²SCAN", "starting_structure": "a calculated one from the Alexandria database"}, "values": {"filled_shells": {"Y 4d": {"electrons_per_atom": 2.0, "centre_eV": -2.78, "lower_mark_eV": -4.7, "upper_mark_eV": -0.4}, "Pd 4d": {"electrons_per_atom": 9.3, "centre_eV": -3.42, "lower_mark_eV": -4.3, "upper_mark_eV": -2.4}, "Pt 5d": {"electrons_per_atom": 9.0, "centre_eV": -3.55, "lower_mark_eV": -4.4, "upper_mark_eV": -2.4}}, "states_at_the_fermi_level_per_eV_per_atom": 0.54, "mean_states_per_eV_per_atom_in_ranges_from_the_fermi_level": {"−1.5 to 0 eV": 0.41, "−0.3 to 0 eV": 0.52, "0 to 0.3 eV": 0.59, "0 to 1.5 eV": 0.82}, "shares_at_the_fermi_level_percent": {"Y 4d": 55, "Pt 5d": 9, "Pd 4d": 8, "the rest": 28}, "states_at_the_fermi_level_per_eV_per_atom_of_its_element": {"Y 4d": 0.59, "Pd 4d": 0.18, "Pt 5d": 0.2}}, "ground_state": {"method": "r²SCAN", "program": "our DFT code", "energy_above_hull_meV_per_atom": 52, "magnetic_order": "none"}, "notes_on_the_results": {"notes": ["Within 1.5 eV of the Fermi level the density of states, per eV and atom and averaged over about 0.1 eV, is highest (1.28) at +1.45 eV. Within 1.5 eV of the Fermi level it is lowest (0.30) at −1.00 eV.", "The remaining notes are on the crystal's structure and ground state.", "The crystal lies 52 meV per atom above another structure of this formula, one built by analogy with a form of Dy₂PdPt, in space group Pmc2_1."]}, "run_times": {"this_property": ["Our DFT code, r²SCAN single point with density of states (4 atoms, 490 k-points, 3,211-point k-mesh for the density of states): 20 s on 4 vCPUs (Intel Xeon)."]}}